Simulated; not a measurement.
{"formula": "VN", "space_group": "P-6m2", "property": "phonon-limited electrical resistivity", "method": {"name": "Harmonic phonons and their coupling to the electrons by linear response in r²SCAN, without spin–orbit coupling, and then the Boltzmann equation, whose result our own script scales to the converged plasma energy", "program": "dft", "known_error": "In our tests it gave 0.35 to 1.6 times the measured resistivities of 37 compounds, and typically 0.85 times."}, "notes": ["The mesh of phonons stands for a supercell 13 Å wide. The electrons' smearing of 0.4 eV, with which the phonons were calculated, can hide a weak charge-density wave. For the sums over the Fermi surface, the phonons and their coupling were interpolated onto a much denser mesh.", "The resistivity that is given without an axis is the inverse of the conductivity's mean over directions, the mean free path is a mean too, and the plasma energy a root mean square.", "In our tests on 20 superconductors, λ in r²SCAN was typically 1.5 times the value inferred from experiment."], "caution": "Some of these results are doubtful; see the notes after them.", "values": {"resistivity_300K_microohm_cm": 20, "resistivity_by_axis_300K_microohm_cm": {"a": 19, "c": 21}, "resistivity_rise_300K_percent_per_K": 0.58, "resistivity_77K_microohm_cm": 0.62, "resistivity_of_8nm_wire_along_best_of_three_axes_300K_microohm_cm": 86, "current_weighted_mean_free_path_300K_nm": 38, "drude_lifetime_300K_fs": 96, "electronic_thermal_conductivity_by_wiedemann_franz_300K_W_per_m_K": 37, "plasma_energy_eV": 1.6, "plasma_energy_by_axis_eV": {"a": 1.7, "c": 1.5}, "root_mean_square_fermi_speed_1e6_m_per_s": 0.3, "states_of_both_spins_at_fermi_level_per_eV_per_atom": 0.09, "electron_phonon_coupling_lambda": 0.05, "transport_electron_phonon_coupling": 0.07, "phonon_energy_below_which_half_of_the_transport_coupling_lies_meV": 64, "phonon_energy_below_which_half_of_the_resistivity_at_77K_lies_meV": 20}, "measured": ["Measured on VN (Fm-3m): electron–phonon coupling constant 0.54 (by McMillan's formula, Coulomb parameter 0.11).", "Measured on VN (Fm-3m): plasma energy 6.4 eV (film, 300 nm, spectroscopic ellipsometry).", "Measured on VN (Fm-3m): plasma energy 8.04 eV (film, 295 K, Drude-Lorentz fit to published optical spectra).", "Measured on VN (cubic (A1), Fm-3m): resistivity 86 μΩ cm.", "Measured on VN (Fm-3m): resistivity 85 μΩ cm (295 K, handbook value).", "Measured on VN (fcc, Fm-3m): resistivity 85 μΩ cm.", "Measured on VN (NaCl type, Fm-3m): resistivity 85.9 μΩ cm (298 K)."], "structure": {"cell": {"a": 2.727, "c": 2.634}, "sites": [["V", "1a", 0, 0, 0], ["N", "1d", "1/3", "2/3", 0.5]], "relaxed_in": "r²SCAN", "starting_structure": "a calculated one from the Materials Project"}, "ground_state": {"method": "r²SCAN", "program": "dft", "energy_above_hull_meV_per_atom": 0, "magnetic_order": "none"}, "notes_on_the_results": {"notes": ["The density of states is averaged over much less than 0.1 eV, and a mean over that range differs from it.", "In μΩ cm, the resistivity is 1207 times the transport coupling, λ_tr, over the square of the plasma energy in eV, times 0.66 for how fully 300 K excites the phonons, and times 0.98 for the rest: the current favours the states that scatter least, and the bands change within kT of the Fermi level. The rise with temperature and the value at 77 K are by Ziman's formula, which at 77 K lay 10 to 80% above the full Boltzmann equation in our tests.", "The wire is a square one along a, the best of three directions at right angles, whose walls scatter every electron diffusely. Wires in other directions may differ: in our two tests on cubic metals, they gave up to 7% more in NiAl, and about twice as much in ReO₃.", "The mean free path isn't scaled to the converged plasma energy, and its convergence with the mesh for the Fermi surface wasn't checked. With an eighth of the points on the mesh for the Fermi surface, the resistivity comes out 6% higher, and changes by up to 7% along single directions, and the wire's differs by 3%. That is usually mostly the coarser mesh's own error, and no error bar. The full mesh's density of states is within 3% of the converged one. The phonons' own mesh wasn't refined. The phonons were calculated directly at none of the wavevectors that would double the primitive cell, so an instability there could be missed."]}, "run_times": {"this_property": ["r²SCAN single point (2 atoms, 9×9×9 k-mesh): 2 s on 4 vCPUs (AMD EPYC 9R45).", "r²SCAN relaxation (2 atoms, 6,156 k-points, 4 steps): 5 s on 4 vCPUs (AMD EPYC).", "r²SCAN relaxation (2 atoms, 14,400 k-points, 3 steps): 4 s on 16 vCPUs (AMD EPYC).", "r²SCAN DFPT electron–phonon coupling with its ground state, Boltzmann resistivity and Eliashberg equations (2 atoms, 15×15×15 k-mesh, 5×5×5 q-mesh, 38×38×38 fine k- and q-mesh): 15 min on 16 vCPUs (AMD EPYC).", "Together these used 4.0 vCPU-hours."]}}